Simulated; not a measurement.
{"formula": "CaAu2Ge", "space_group": "Pnma", "property": "band gap", "method": {"name": "HSE06, without phonons or spin–orbit coupling", "program": "dft", "known_error": "In our tests HSE06 closed several narrow gaps, of up to 0.3 eV, and an optical one of 0.75 eV. A zero can also be false where the real crystal has a lower symmetry."}, "values": {"band_gap_eV": 0.0, "band_gap_with_spin_orbit_eV": null}, "structure": {"cell": {"a": 6.921, "b": 4.505, "c": 10.356}, "sites": [["Ca", "4c", 0.2357, 0.25, 0.1627], ["Au", "4c", 0.2982, 0.25, 0.4572], ["Au", "4c", 0.4634, 0.25, 0.8839], ["Ge", "4c", 0.0838, 0.25, 0.8543]], "relaxed_in": "r²SCAN", "starting_structure": "a calculated one from the Alexandria database"}, "ground_state": {"method": "r²SCAN", "program": "dft", "energy_above_hull_meV_per_atom": 37, "band_gap_eV": 0.0, "band_gap_with_spin_orbit_eV": 0.0, "magnetic_order": "none"}, "notes_on_the_results": {"notes": ["HSE06 with spin–orbit coupling wasn't run, since so plain a metal would have no gap with it either."]}, "run_times": {"this_property": ["HSE06 single point with band energies (16 atoms, 72 k-points, bands at 11 k-points): 2.3 min on 16 vCPUs (Intel Xeon)."]}}